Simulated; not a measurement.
{"material": "P4/nmm InBi(102) on Fm-3m Ba₂MgWO₆(111)", "family": "metals on semiconductors and insulators", "design": {"substrate": "Ba2MgWO6", "film": "InBi", "fit": 1}, "method": "One abrupt interface between two stoichiometric slabs in vacuum, at 0 K, with the film strained to the substrate. Indices are on the axes of each space group's standard setting. Each crystal was relaxed beforehand in r²SCAN+rVV10 in VASP. The learned potential PET-MAD ranked its faces and endings, and with D3 chose the arrangement, and but for magnetic metals and some other magnets set the film's thinning and inner displacements and each slab's far face, which DFT holds as they are. r²SCAN+rVV10 in our DFT code (PAW, 480 eV, dipole correction) relaxed up to 6 Å on each side of the interface, and the same atoms of each slab alone, for up to three pairs of endings. The values are those of the pair with the highest work of separation less the cost of its two cuts, which is the potential's less what the bare slabs gain in DFT. Band edges are those of the unstrained bulk crystals in HSE06, plus any spin–orbit shift from r²SCAN in VASP, lined up by the atoms' potentials in each slab's middle, and followed to the interface along any field there.", "check_against_measurements": {"summary": "The barriers were compared with published measurements on 249 pairs, whatever face was measured and with a pair's two barriers related by its measured gap, and were 0.45 eV off for electrons and 0.53 for holes (root mean square), with the largest misses on wide gaps. Their differences between two substrates under one metal beat predicting none, though for electrons only narrowly without the gaps of over 5 eV, but those between two metals on one substrate didn't: they were 0.44 eV off against 0.38, though 70% of those measured at 0.2 eV or more had the right sign. The works were compared with those of 62 pairs, mostly from liquid drops on ceramics or glass and then raised by 28% (the median by which the solid metals' calculated surface energies exceed their liquids' measured surface tensions), and were 0.76 J/m² too high on average, most of all on nitrides, SiC and diamond, and their differences were worse than predicting none (1.04 against 0.54 J/m²). The dipole is unchecked. Where two metals' barriers were calculated to differ by 0.65 eV or more, the measured difference was typically a third of that, so a ranking of metals is the calculation's, and may not hold in real contacts. The 25 electron barriers that were calculated at 0.6 eV or less, with 1.5 eV or more for holes, were 0.5 eV too low on average. About a fifth of the library was added after this comparison: most of its magnets, ordered alloys and semimetals, every crystal of over 24 atoms, and those with Pr, Nd or a noble gas. Eleven electron barriers with those metals, seven of them Cr's, were then 0.77 eV off, or 0.43 without Cr on BN, which was 2.2 eV too low. Three more were stopped unfinished.", "properties": {"electron barrier": {"bar": "missed, with an error in a change of substrate of 0.63 eV, against a bar of 0.40 and 1.31 for predicting no change", "least_change_taken_as_resolved": "0.65 eV"}, "hole barrier": {"bar": "missed, with an error in a change of substrate of 0.80 eV, against a bar of 0.40 and 1.71 for predicting no change", "least_change_taken_as_resolved": "0.8 eV"}}, "failed": {"a barrier's change between two metals on one substrate": "an error of 0.44 eV, against a bar of 0.40 and 0.38 for predicting no change", "work of separation": "an error in a change of 1.04 J/m², against a bar of 0.45 and 0.54 for predicting no change"}}, "known_limit": "Against measurements of liquid metals on crystals with a gap, this method's works of separation did worse than predicting no change. They are those of ideal, clean faces, and can be many times the measured ones, above all on diamond, SiC and nitrides. Our DFT code often warns that a k-mesh, which is shifted off Γ, lacks the crystal's symmetry. For 107 bulk crystals with that warning, the HSE06 gaps were within 0.1 eV of VASP's. Its effect on the slabs is untested.", "warnings": ["Nothing tests how far the two crystals would react in time, or whether this interface could be grown. Other faces, endings or oxygen contents can give very different values."], "caution": "Some of these results are doubtful; see the notes after them.", "substrate": {"formula": "Ba2MgWO6", "space_group": "Fm-3m", "lattice_lengths_A": [8.076, 8.076, 8.076], "face": "(111)", "cells_in_the_ending": 2, "outer_planes_before_relaxing": "Mg, Ba₂O₆ at 1.2 Å, W₂ at 2.3 Å", "on_the_relaxed_bare_face": "each element's outermost atom lies at a depth of 0.0 Å for Mg, 0.6 Å for O, 0.7 Å for Ba and 1.8 Å for W", "hse06_gap_eV": 4.29, "r2scan_rvv10_gap_without_spin_orbit_coupling_eV": 3.31, "spin_orbit_coupling_included": true, "bare_ionisation_energy_eV": 5.01, "bare_electron_affinity_eV": 0.72}, "film": {"formula": "InBi", "space_group": "P4/nmm", "lattice_lengths_A": [4.867, 4.867, 5.165], "face": "(102)", "cells_in_the_ending": 1, "outer_planes_before_relaxing": "Bi, In at 0.5 Å, In at 1.7 Å, Bi₂ at 2.2 Å (the cut goes through a plane of Bi₂, and leaves it partly filled, with Bi)", "on_the_relaxed_bare_face": "each element's outermost atom lies at a depth of 0.0 Å for Bi and 0.9 Å for In", "note": "The lattice lengths are the unstrained crystal's, and the bare levels the strained film's.", "bare_work_function_eV": 4.29}, "fit": "2 cells of InBi(102) on 4 of Ba₂MgWO₆(111), with [010] along [11-2], in 113.0 Å² and 208 atoms; the film is strained by +3.6% and +1.6% in the plane and −2.7% along its normal", "values": {"electron_barrier_eV": 1.66, "hole_barrier_eV": 2.63, "work_of_separation_J_per_m2": 0.62, "shortest_distance_across_A": 2.15, "interface_dipole_eV": 1.92}, "standard_errors": {}, "definitions": {"electron_barrier_eV": "The substrate's conduction edge less the Fermi level.", "hole_barrier_eV": "The Fermi level less the substrate's valence edge.", "work_of_separation_J_per_m2": "The energy to part the interface into two relaxed slabs, with the film still strained.", "shortest_distance_across_A": "The shortest distance between an atom of the substrate and one of the film.", "interface_dipole_eV": "How far joining raises the film's levels against the substrate's, from where a common vacuum level puts them."}, "search": ["the learned potential PET-MAD, with D3's dispersion, relaxed 32 placings, and has a work of separation of 0.62 J/m² for this one", "Ba₂MgWO₆(111) is made neutral by a partly filled outer plane, and ends, before relaxing and in 2 cells of its face, in Mg, Ba₂O₆ at 1.2 Å, W₂ at 2.3 Å", "InBi ends, before relaxing and in one cell of its face, in Bi, In at 0.5 Å, In at 1.7 Å, Bi₂ at 2.2 Å (the cut goes through a plane of Bi₂, and leaves it partly filled, with Bi)"], "other_endings": [], "bonding": "shortest distance across 2.15 Å (In–O, the film's atom first); contacts within 1.17 times their covalent radii and 0.7 Å of both atoms' shortest: In–O 2.7 per nm² at 2.15–2.20 Å, Bi–Mg 1.8 per nm² at 2.81–3.05 Å, Bi–Ba 0.9 per nm² at 3.86 Å", "structure": {"cell_A": [[-8.566, -4.945, 0.0], [5.71, -9.891, 0.0], [0.0, 0.0, 46.08]], "symbols": "Mg Ba Ba O O O O O O W W O O O O O O Ba Ba Mg Mg Ba Ba O O O O O O W W O O O O O O Ba Ba Mg Mg Ba Ba O O O O O O W W O O O O O O Ba Ba Mg Mg Ba Ba O O O O O O W W O O O O O O Ba Ba Mg Mg Ba Ba O O O O O O W W O O O O O O Ba Ba Mg Mg Ba Ba O O O O O O W W O O O O O O Ba Ba Mg Mg Ba Ba O O O O O O W W O O O O O O Ba Ba Mg Mg Ba Ba O O O O O O W W O O O O O O Ba Ba Mg Bi In In Bi Bi In In Bi Bi In In Bi Bi In In Bi Bi In In Bi Bi In In Bi Bi In In Bi Bi In In Bi Bi In In Bi Bi In In Bi Bi In In Bi Bi In In Bi", "substrate_atoms": 160, "positions_from_the_learned_potential_A": [[-0.0, -6.6, 6.94], [-8.43, -4.87, 7.59], [-3.0, -5.03, 7.71], [-4.2, -7.46, 7.72], [-5.71, -4.86, 7.72], [-1.51, -7.47, 7.56], [-1.34, -2.52, 7.51], [-0.0, -4.84, 7.5], [1.35, -2.52, 7.66], [-5.75, -3.32, 8.72], [0.04, -3.28, 8.67], [-4.31, -4.06, 9.87], [-2.81, -6.65, 9.87], [-4.23, -9.04, 9.89], [1.35, -4.12, 9.8], [-0.04, -1.72, 9.81], [-1.38, -4.1, 9.79], [-0.02, -6.61, 10.03], [-5.7, -6.59, 9.87], [-8.56, -4.94, 11.08], [-2.86, -4.95, 11.06], [-0.0, -13.19, 12.25], [-0.0, -3.3, 12.25], [-1.36, -5.81, 12.3], [-2.86, -3.22, 12.3], [1.36, -5.81, 12.3], [-7.08, -5.81, 12.3], [-5.71, -8.17, 12.3], [-4.35, -5.81, 12.3], [0.0, -6.59, 13.41], [-5.71, -6.59, 13.41], [-1.49, -2.44, 14.53], [-0.0, -5.02, 14.53], [-1.36, -7.38, 14.53], [-4.35, -7.38, 14.53], [-5.71, -5.02, 14.53], [-7.08, -7.38, 14.53], [0.0, -0.0, 14.58], [-2.86, -4.95, 14.58], [-2.86, -8.24, 15.75], [-0.0, -3.3, 15.75], [0.0, -6.59, 16.91], [-5.71, -6.59, 16.91], [1.49, -4.16, 16.96], [0.0, -1.58, 16.96], [-4.35, -9.1, 16.96], [-4.22, -4.16, 16.96], [-2.86, -6.52, 16.96], [-1.49, -4.16, 16.96], [0.0, -0.0, 18.08], [-2.86, -4.95, 18.08], [-7.2, -5.73, 19.19], [-5.71, -8.31, 19.19], [1.49, -5.73, 19.19], [-1.49, -5.73, 19.19], [-2.86, -3.37, 19.19], [-4.22, -5.73, 19.19], [-2.86, -8.24, 19.24], [-0.0, -3.3, 19.24], [-0.0, -6.59, 20.41], [-5.71, -6.62, 20.41], [-0.04, -0.02, 21.64], [-2.83, -4.97, 21.49], [-4.19, -7.41, 21.66], [-5.74, -4.87, 21.63], [-1.44, -7.45, 21.65], [-1.42, -2.54, 21.59], [-0.03, -4.91, 21.6], [1.36, -2.51, 21.59], [-2.84, -8.24, 22.81], [0.01, -3.3, 22.73], [-4.28, -4.08, 23.76], [-2.78, -6.65, 23.87], [-4.19, -8.99, 23.81], [1.33, -4.08, 23.76], [-0.03, -1.74, 23.76], [-1.37, -4.11, 23.86], [0.12, -6.48, 23.88], [-5.79, -6.77, 23.96], [-2.86, -4.94, 24.7], [2.85, -11.54, 6.94], [-5.58, -9.82, 7.59], [-0.14, -9.97, 7.71], [-1.35, -12.41, 7.72], [-2.85, -9.8, 7.72], [-4.36, -2.52, 7.56], [1.51, -7.47, 7.51], [2.85, -9.79, 7.5], [4.2, -7.46, 7.66], [-2.89, -8.26, 8.72], [2.89, -8.22, 8.67], [-1.45, -9.01, 9.87], [0.04, -11.59, 9.87], [-7.08, -4.09, 9.89], [4.21, -9.07, 9.8], [2.82, -6.67, 9.81], [1.47, -9.04, 9.79], [-2.87, -1.66, 10.03], [-2.85, -11.54, 9.87], [-5.71, -9.89, 11.08], [-0.0, -9.89, 11.06], [-2.86, -8.24, 12.25], [2.86, -8.24, 12.25], [1.49, -10.75, 12.3], [0.0, -8.17, 12.3], [4.22, -10.75, 12.3], [-4.22, -10.75, 12.3], [-2.86, -13.12, 12.3], [-1.49, -10.75, 12.3], [2.86, -11.54, 13.41], [-2.86, -11.54, 13.41], [1.36, -7.38, 14.53], [2.86, -9.96, 14.53], [1.49, -12.33, 14.53], [-1.49, -12.33, 14.53], [-2.86, -9.96, 14.53], [-4.22, -12.33, 14.53], [-5.71, -9.89, 14.58], [0.0, -9.89, 14.58], [-5.71, -3.3, 15.75], [2.86, -8.24, 15.75], [2.86, -11.54, 16.91], [-2.86, -11.54, 16.91], [4.35, -9.1, 16.96], [2.86, -6.52, 16.96], [-7.2, -4.16, 16.96], [-1.36, -9.1, 16.96], [0.0, -11.47, 16.96], [1.36, -9.1, 16.96], [-5.71, -9.89, 18.08], [0.0, -9.89, 18.08], [-4.35, -10.68, 19.19], [-2.86, -13.26, 19.19], [4.35, -10.68, 19.19], [1.36, -10.68, 19.19], [0.0, -8.31, 19.19], [-1.36, -10.68, 19.19], [-5.71, -3.3, 19.24], [2.86, -8.24, 19.24], [2.85, -11.53, 20.41], [-2.86, -11.53, 20.43], [-5.69, -9.87, 21.62], [-0.02, -9.87, 21.51], [-1.37, -12.35, 21.74], [-2.82, -9.81, 21.65], [1.3, -12.3, 21.7], [1.5, -7.45, 21.6], [2.9, -9.83, 21.65], [4.27, -7.49, 21.69], [-5.76, -3.39, 22.77], [2.83, -8.2, 22.77], [-1.47, -9.05, 23.91], [-0.02, -11.69, 24.2], [-7.0, -4.08, 23.91], [4.1, -9.03, 24.02], [2.82, -6.69, 23.8], [1.41, -9.04, 23.76], [-2.85, -1.65, 23.75], [-3.01, -11.5, 23.93], [0.04, -9.83, 24.79], [1.22, -9.66, 39.14], [-3.04, -2.29, 38.41], [3.75, -9.09, 37.54], [-0.43, -1.86, 37.05], [-1.0, -5.8, 37.06], [0.49, -8.39, 36.45], [1.55, -5.28, 35.46], [3.08, -7.93, 34.83], [-3.22, -1.96, 34.93], [-1.69, -4.62, 34.34], [-0.68, -1.42, 33.26], [0.86, -4.08, 32.72], [0.21, -7.89, 32.67], [1.74, -10.56, 32.13], [2.76, -7.38, 30.97], [4.28, -10.01, 30.51], [-2.03, -3.77, 30.58], [-0.45, -6.59, 29.97], [0.56, -3.6, 28.88], [2.03, -6.21, 28.25], [1.43, -9.96, 27.48], [-2.8, -2.7, 27.83], [4.1, -9.27, 26.17], [-0.21, -2.22, 26.32], [-3.06, -12.13, 39.14], [-7.32, -4.76, 38.41], [-0.53, -11.56, 37.54], [-4.72, -4.33, 37.05], [-5.29, -8.27, 37.06], [-3.8, -10.86, 36.45], [-2.74, -7.75, 35.46], [-1.2, -10.4, 34.83], [-7.5, -4.43, 34.93], [-5.97, -7.09, 34.34], [-4.97, -3.89, 33.26], [-3.43, -6.55, 32.72], [-4.08, -10.37, 32.67], [-2.55, -13.03, 32.13], [-1.49, -9.9, 31.03], [0.02, -12.5, 30.53], [-6.44, -6.56, 30.68], [-4.83, -9.22, 29.89], [-3.62, -6.17, 29.55], [-2.19, -8.63, 28.42], [-2.75, -12.31, 27.73], [-7.48, -5.21, 28.18], [-0.17, -12.47, 26.27], [-4.52, -5.1, 26.99]], "relaxed_positions_A": [[-0.0, -6.6, 6.94], [-8.43, -4.87, 7.59], [-3.0, -5.03, 7.71], [-4.2, -7.46, 7.72], [-5.71, -4.86, 7.72], [-1.51, -7.47, 7.56], [-1.34, -2.52, 7.51], [-0.0, -4.84, 7.5], [1.35, -2.52, 7.66], [-5.75, -3.32, 8.72], [0.04, -3.28, 8.67], [-4.31, -4.06, 9.87], [-2.81, -6.65, 9.87], [-4.23, -9.04, 9.89], [1.35, -4.12, 9.8], [-0.04, -1.72, 9.81], [-1.38, -4.1, 9.79], [-0.02, -6.61, 10.03], [-5.7, -6.59, 9.87], [-8.56, -4.94, 11.08], [-2.86, -4.95, 11.06], [0.0, -13.19, 12.25], [0.0, -3.3, 12.25], [-1.36, -5.81, 12.3], [-2.86, -3.22, 12.3], [1.36, -5.81, 12.3], [-7.08, -5.81, 12.3], [-5.71, -8.17, 12.3], [-4.35, -5.81, 12.3], [0.0, -6.59, 13.41], [-5.71, -6.59, 13.41], [-1.49, -2.44, 14.53], [0.0, -5.02, 14.53], [-1.36, -7.38, 14.53], [-4.35, -7.38, 14.53], [-5.71, -5.02, 14.53], [-7.08, -7.38, 14.53], [0.0, 0.0, 14.58], [-2.86, -4.95, 14.58], [-2.86, -8.24, 15.75], [0.0, -3.3, 15.75], [0.0, -6.59, 16.91], [-5.71, -6.59, 16.91], [1.49, -4.16, 16.96], [0.0, -1.58, 16.96], [-4.35, -9.1, 16.96], [-4.22, -4.16, 16.96], [-2.86, -6.52, 16.96], [-1.49, -4.16, 16.96], [0.0, 0.0, 18.08], [-2.86, -4.95, 18.08], [-7.2, -5.73, 19.19], [-5.71, -8.31, 19.19], [1.49, -5.73, 19.19], [-1.49, -5.73, 19.19], [-2.86, -3.37, 19.19], [-4.22, -5.73, 19.19], [-2.86, -8.24, 19.24], [0.0, -3.3, 19.24], [0.0, -6.59, 20.41], [-5.71, -6.63, 20.41], [-0.05, -0.02, 21.64], [-2.79, -4.98, 21.5], [-4.19, -7.4, 21.66], [-5.77, -4.87, 21.65], [-1.44, -7.46, 21.64], [-1.43, -2.56, 21.59], [-0.02, -4.91, 21.6], [1.37, -2.52, 21.57], [-2.84, -8.23, 22.81], [0.02, -3.29, 22.74], [-4.25, -4.08, 23.73], [-2.76, -6.64, 23.86], [-4.18, -8.99, 23.81], [1.33, -4.07, 23.77], [-0.01, -1.71, 23.7], [-1.36, -4.09, 23.87], [0.12, -6.48, 23.9], [-5.78, -6.79, 24.02], [-2.85, -4.94, 24.73], [2.85, -11.54, 6.94], [-5.58, -9.82, 7.59], [-0.14, -9.97, 7.71], [-1.35, -12.41, 7.72], [-2.85, -9.8, 7.72], [-4.36, -2.52, 7.56], [1.51, -7.47, 7.51], [2.85, -9.79, 7.5], [4.2, -7.46, 7.66], [-2.89, -8.26, 8.72], [2.89, -8.22, 8.67], [-1.45, -9.01, 9.87], [0.04, -11.59, 9.87], [-7.08, -4.09, 9.89], [4.21, -9.07, 9.8], [2.82, -6.67, 9.81], [1.47, -9.04, 9.79], [-2.87, -1.66, 10.03], [-2.85, -11.54, 9.87], [-5.71, -9.89, 11.08], [-0.0, -9.89, 11.06], [-2.86, -8.24, 12.25], [2.86, -8.24, 12.25], [1.49, -10.75, 12.3], [0.0, -8.17, 12.3], [4.22, -10.75, 12.3], [-4.22, -10.75, 12.3], [-2.86, -13.12, 12.3], [-1.49, -10.75, 12.3], [2.86, -11.54, 13.41], [-2.86, -11.54, 13.41], [1.36, -7.38, 14.53], [2.86, -9.96, 14.53], [1.49, -12.33, 14.53], [-1.49, -12.33, 14.53], [-2.86, -9.96, 14.53], [-4.22, -12.33, 14.53], [-5.71, -9.89, 14.58], [0.0, -9.89, 14.58], [-5.71, -3.3, 15.75], [2.86, -8.24, 15.75], [2.86, -11.54, 16.91], [-2.86, -11.54, 16.91], [4.35, -9.1, 16.96], [2.86, -6.52, 16.96], [-7.2, -4.16, 16.96], [-1.36, -9.1, 16.96], [0.0, -11.47, 16.96], [1.36, -9.1, 16.96], [-5.71, -9.89, 18.08], [0.0, -9.89, 18.08], [-4.35, -10.68, 19.19], [-2.86, -13.26, 19.19], [4.35, -10.68, 19.19], [1.36, -10.68, 19.19], [0.0, -8.31, 19.19], [-1.36, -10.68, 19.19], [-5.71, -3.3, 19.24], [2.86, -8.24, 19.24], [2.87, -11.53, 20.41], [-2.87, -11.53, 20.43], [-5.71, -9.86, 21.62], [-0.03, -9.86, 21.53], [-1.39, -12.38, 21.75], [-2.83, -9.81, 21.64], [1.29, -12.3, 21.69], [1.5, -7.46, 21.6], [2.9, -9.85, 21.67], [4.25, -7.5, 21.69], [-5.71, -3.37, 22.72], [2.81, -8.21, 22.77], [-1.46, -9.06, 23.9], [0.02, -11.68, 24.15], [-6.93, -4.05, 24.02], [4.1, -9.02, 24.04], [2.81, -6.7, 23.81], [1.4, -9.04, 23.78], [-2.8, -1.64, 23.8], [-3.05, -11.43, 23.89], [0.03, -9.86, 24.85], [1.24, -9.66, 39.28], [-3.02, -2.29, 38.56], [3.77, -9.09, 37.68], [-0.41, -1.86, 37.19], [-0.98, -5.8, 37.2], [0.51, -8.39, 36.6], [1.57, -5.28, 35.61], [3.1, -7.93, 34.97], [-3.2, -1.96, 35.07], [-1.67, -4.62, 34.49], [-0.66, -1.42, 33.4], [0.87, -4.08, 32.86], [0.22, -7.9, 32.81], [1.76, -10.56, 32.27], [2.78, -7.39, 31.07], [4.3, -10.03, 30.65], [-1.96, -3.8, 30.69], [-0.44, -6.6, 30.08], [0.6, -3.62, 28.98], [2.08, -6.25, 28.33], [1.42, -9.81, 27.56], [-2.82, -2.5, 27.97], [3.97, -9.07, 26.19], [-0.18, -2.21, 26.48], [-3.04, -12.13, 39.28], [-7.31, -4.76, 38.56], [-0.51, -11.57, 37.68], [-4.7, -4.33, 37.19], [-5.27, -8.28, 37.2], [-3.78, -10.87, 36.6], [-2.72, -7.75, 35.61], [-1.19, -10.4, 34.97], [-7.48, -4.44, 35.07], [-5.96, -7.09, 34.49], [-4.95, -3.89, 33.4], [-3.41, -6.56, 32.86], [-4.06, -10.37, 32.81], [-2.53, -13.03, 32.27], [-1.46, -9.91, 31.04], [0.07, -12.56, 30.62], [-6.44, -6.5, 30.79], [-4.84, -9.17, 30.04], [-3.63, -6.15, 29.67], [-2.23, -8.56, 28.43], [-2.71, -12.22, 27.66], [-7.63, -5.15, 28.35], [-0.5, -12.96, 25.86], [-4.38, -4.92, 27.08]], "largest_force_eV_per_A": 0.055}, "notes_on_the_results": {"warnings": ["Ba₂MgWO₆'s bare levels, and so the dipole, are those of its partly filled plane, and may be far from a real surface's. So may the line-up, where the crystals hardly bond.", "The joined cell has rearranged, moving an atom of In in InBi by 1.3 Å, and another search could end elsewhere.", "The calculated cell of InBi differs in shape from its measured one by over 5%, so the fit and the strains may not be the real crystal's."]}, "run_times": ["structure search with the learned potential PET-MAD and D3 (208 atoms): 413 s on 16 vCPUs (AMD EPYC).", "r²SCAN+rVV10 potentials and edges of a bulk crystal in our DFT code (10 atoms): 14 s on 16 vCPUs (AMD EPYC).", "HSE06 band edges of a bulk crystal in our DFT code (10 atoms): 14 s on 16 vCPUs (AMD EPYC).", "r²SCAN+rVV10 relaxation of a slab in our DFT code, 3 runs (48 to 208 atoms): 68 to 1,610 s each on 16 vCPUs (Intel Xeon).", "r²SCAN+rVV10 single point of a slab in our DFT code (208 atoms): 448 s on 60 vCPUs (Intel Xeon).", "r²SCAN+rVV10 single point of a slab in our DFT code, 2 runs (48 to 160 atoms): 58 to 333 s each on 16 vCPUs (Intel Xeon)."]}